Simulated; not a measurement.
{"formula": "CuCd(SeO3)2", "space_group": "P2_1/c", "property": "band gap", "method": {"name": "HSE06, without phonons or spin–orbit coupling", "program": "dft", "known_error": "In our tests on nine magnetic oxides of copper, HSE06's gap was always wider than the measured one, by 1.4 eV on average."}, "notes": ["Whether the gap is direct is judged in the zone of the magnetic cell, which is twice as large as the crystal's primitive cell and folds its bands.", "Excitations within a partly filled d shell can absorb light far below this gap.", "The remaining notes are on the crystal's structure and ground state.", "r²SCAN can choose the wrong magnetic order, or give one to a crystal that really has none."], "structure": {"cell": {"a": 7.495, "b": 10.497, "c": 7.285, "beta": 93.77}, "sites": [["Cu", "4e", 0.1842, 0.0837, 0.4755], ["Cd", "4e", 0.241, 0.0466, 0.0173], ["Se", "4e", 0.0657, 0.7217, 0.7471], ["Se", "4e", 0.4437, 0.6044, 0.1962], ["O", "4e", 0.0417, 0.6244, 0.9314], ["O", "4e", 0.0422, 0.6135, 0.5718], ["O", "4e", 0.141, 0.2063, 0.2726], ["O", "4e", 0.2842, 0.0134, 0.7101], ["O", "4e", 0.3678, 0.012, 0.3315], ["O", "4e", 0.4797, 0.633, 0.4236]], "relaxed_in": "r²SCAN", "starting_structure": "a measured one from the Crystallography Open Database"}, "values": {"band_gap_eV": 4.02, "gap_type": "direct", "least_direct_gap_eV": 4.02, "sizes_of_the_largest_moments_within_atomic_spheres_μB": {"Cu": 0.75}}, "ground_state": {"method": "r²SCAN", "program": "dft", "energy_above_hull_meV_per_atom": 0, "band_gap_eV": 1.74, "magnetic_order": "antiferromagnetic"}, "run_times": {"this_property": ["HSE06 single point with band energies (80 atoms, 4 k-points, bands at 1 k-point, spin-polarised): 79 s on 32 vCPUs (AMD EPYC)."]}}